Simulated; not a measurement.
{"formula": "NaAgCu2F8", "space_group": "I-4", "property": "spin–orbit splittings at the band edges", "method": {"name": "r²SCAN with spin–orbit coupling", "program": "dft", "known_error": "In our tests on 11 semiconductors with no atom heavier than tellurium, r²SCAN's split-off energies were typically 5% under the measured ones (in Carrier and Wei, arXiv:cond-mat/0403409), while its gaps are usually too narrow, and its spin splittings have had only one test against measurement (Sakano et al., arXiv:1205.3005)."}, "notes": ["The bands, and so the gap, were made self-consistent with spin–orbit coupling, with no atom moved.", "Coordinates of k are in the reciprocal axes of the conventional cell."], "caution": "The crystal's structure or ground state is in some doubt; see the notes after the results.", "values": {"r²SCAN_gap_without_the_coupling_eV": 0.42, "r²SCAN_gap_with_the_coupling_eV": 0.42, "valence_top_at": "zone-boundary point k = (0.5, 0.5, 0.5)", "conduction_bottom_at": "Γ", "valence_spin_splitting_meV": 2, "conduction_spin_splitting_meV": 0, "conduction_spin_splitting_coefficient_α_eV_Å": "under 0.05"}, "structure": {"cell": {"a": 5.437, "c": 10.027}, "sites": [["Na", "2a", 0, 0, 0], ["Ag", "2c", 0, 0.5, 0.25], ["Cu", "2b", 0, 0, 0.5], ["Cu", "2d", 0, 0.5, 0.75], ["F", "8g", 0.1236, 0.298, 0.4934], ["F", "8g", 0.1385, 0.7995, 0.7578]], "relaxed_in": "r²SCAN", "starting_structure": "a calculated one from the Alexandria database"}, "ground_state": {"method": "r²SCAN", "program": "dft", "energy_above_hull_meV_per_atom": 104, "magnetic_order": "none"}, "notes_on_the_results": {"notes": ["Without the coupling, neither edge is a threefold level that lies clear of the other bands, so no split-off energy is given.", "Spins at the valence edge: the band's two branches lie 1.5 meV apart. The edge is a valley away from the k-points at which time reversal makes them meet, so it has no linear coefficient.", "Spins at the conduction edge: the band's two branches lie within 1 meV of each other. Near Γ they have no splitting that is linear in k, or one with a coefficient under 0.05 eV Å.", "The remaining notes are on the crystal's structure and ground state.", "In r²SCAN, a gap as narrow as this crystal's is often half the real one, or less."]}, "run_times": {"this_property": ["r²SCAN+SOC single point with band energies (12 atoms, 5×5×5 k-mesh, with a search for the band edges over many further k-points): 9 s on 16 vCPUs (AMD EPYC)."]}}